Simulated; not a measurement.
{"formula": "BaIrInGe", "space_group": "P4/nmm", "property": "Mössbauer parameters", "of": {"nucleus": "193Ir"}, "method": {"name": "r²SCAN", "program": "dft", "known_error": "These runs use's own PAW data, which differ from the ground state's."}, "notes": ["Spin–orbit coupling is left out, which can move the gradients at and beside Ir and In. In our tests it moved some heavy elements' by next to nothing, and Bi's in Bi₂Se₃ by over half."], "structure": {"origin_choice": 2, "cell": {"a": 4.207, "c": 12.371}, "sites": [["Ba", "2c", 0.25, 0.25, 0.2352], ["Ir", "2a", 0.75, 0.25, 0], ["In", "2b", 0.75, 0.25, 0.5], ["Ge", "2c", 0.25, 0.25, 0.8961]], "relaxed_in": "r²SCAN", "starting_structure": "a calculated one from the Alexandria database"}, "values": {"sites": {"Ir": {"isomer_shift_mm_per_s": -0.44, "quadrupole_splitting_mm_per_s": 1.82, "Vzz_1e21_V_per_m2": 11.8, "asymmetry": 0, "Vzz_axis": "along c"}}}, "ground_state": {"method": "r²SCAN", "program": "dft", "energy_above_hull_meV_per_atom": 98, "magnetic_order": "none"}, "notes_on_the_results": {"notes": ["The parameters are for atoms at rest. Velocities are for the γ ray of 73 keV. The splitting has the sign of eQVzz, for the ground level's tabulated quadrupole moment Q of +751 mb (Stone, IAEA, INDC(NDS)-0833, 2021).", "By Löwdin's projections in the DFT code, Ir's d orbitals hold 8.09 electrons, and dxy + dx²−y² − (dxz + dyz)/2 − dz² is −0.23, with z along the axis of Vzz. These counts move charge from anions to cations, so they compare only between sites with like neighbours, and to about 0.03 electron. A positive imbalance makes Vzz more positive, but uneven p orbitals, which aren't counted, often outweigh it.", "The isomer shift is against Ir metal, from the density at the nucleus by a straight line that is fitted to the measured shifts of 7 sites. So few sites make the known error itself unsure, and five of them are complex ions, which we calculated in salts of our own choice."]}, "run_times": {"this_property": ["r²SCAN single point with electric field gradients (8 atoms, 1,800 k-points): 80 s on 4 vCPUs (Intel Xeon).", "r²SCAN single point with electric field gradients on a coarser k-mesh as a check (8 atoms, 864 k-points): 47 s on 4 vCPUs (Intel Xeon).", "r²SCAN single point (8 atoms, 392 k-points): 30 s on 4 vCPUs (Intel Xeon).", "Together these used 10 vCPU-minutes."]}}